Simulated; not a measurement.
{"formula": "Sr3CaCu4O8", "space_group": "Pmmm", "property": "electric field gradients and quadrupole couplings", "method": {"name": "r²SCAN+U (U = 3 eV on Cu)", "program": "dft", "known_error": "In our tests on 74 crystals, none a known magnet or with a U, 83 quadrupole couplings lay typically 10% from the measured ones, but small ones can be far off, and in four salts with nearly degenerate d orbitals Fe's Mössbauer splittings were mostly 1.6 to 3 times too large."}, "notes": ["The gradients are for atoms at rest. Vzz is the tensor's principal value of largest size. A coupling is the size of eQVzz/h, for the isotope's tabulated quadrupole moment Q (Stone, IAEA, INDC(NDS)-0833, 2021). A site's number counts its element's sites in the structure's order.", "The remaining notes are on the crystal's structure and ground state.", "In our tests on ten oxides and oxychlorides of divalent Cu, the gap in r²SCAN with a U missed measured ones by 0.4 eV on average, and was from 1.0 too narrow to 0.4 too wide.", "r²SCAN+U can choose the wrong magnetic order, or give one to a crystal that really has none."], "caution": "The crystal's structure or ground state is in some doubt; see the notes after the results.", "structure": {"cell": {"a": 3.361, "b": 3.92, "c": 15.596}, "sites": [["Sr", "1a", 0, 0, 0], ["Sr", "2q", 0, 0, 0.2528], ["Ca", "1c", 0, 0, 0.5], ["Cu", "2t", 0.5, 0.5, 0.1259], ["Cu", "2t", 0.5, 0.5, 0.3778], ["O", "1f", 0.5, 0.5, 0], ["O", "1h", 0.5, 0.5, 0.5], ["O", "2s", 0.5, 0, 0.1264], ["O", "2s", 0.5, 0, 0.3818], ["O", "2t", 0.5, 0.5, 0.2521]], "relaxed_in": "r²SCAN+U (U = 3 eV on Cu)", "starting_structure": "a calculated one from the Materials Project"}, "values": {"sites": {"Sr1": {"Vzz_1e21_V_per_m2": -4.8, "asymmetry": 0.04, "isotope": "87Sr", "quadrupole_coupling_size_MHz": 35.4, "highest_NQR_line_MHz": 5.9}, "Sr2": {"Vzz_1e21_V_per_m2": -4.51, "asymmetry": 0.26, "isotope": "87Sr", "quadrupole_coupling_size_MHz": 33.3, "highest_NQR_line_MHz": 5.51}, "Ca": {"Vzz_1e21_V_per_m2": -2.54, "asymmetry": 0.77, "isotope": "43Ca", "quadrupole_coupling_size_MHz": 2.5, "highest_NQR_line_MHz": 0.502}, "Cu1": {"Vzz_1e21_V_per_m2": -3.44, "asymmetry": 0.1, "Vzz_axis": "along a", "isotope": "63Cu", "quadrupole_coupling_size_MHz": 18.3, "highest_NQR_line_MHz": 9.16}, "Cu2": {"Vzz_1e21_V_per_m2": -3.04, "asymmetry": 0.14, "Vzz_axis": "along a", "isotope": "63Cu", "quadrupole_coupling_size_MHz": 16.2, "highest_NQR_line_MHz": 8.11}, "O1": {"Vzz_1e21_V_per_m2": 13.2, "asymmetry": 0.43, "isotope": "17O", "quadrupole_coupling_size_MHz": 8.2, "highest_NQR_line_MHz": 2.38}, "O2": {"Vzz_1e21_V_per_m2": 12.1, "asymmetry": 0.6, "isotope": "17O", "quadrupole_coupling_size_MHz": 7.46, "highest_NQR_line_MHz": 2.11}, "O3": {"Vzz_1e21_V_per_m2": 12.8, "asymmetry": 0.45, "isotope": "17O", "quadrupole_coupling_size_MHz": 7.95, "highest_NQR_line_MHz": 2.3}, "O4": {"Vzz_1e21_V_per_m2": 12.1, "asymmetry": 0.49, "isotope": "17O", "quadrupole_coupling_size_MHz": 7.48, "highest_NQR_line_MHz": 2.15}, "O5": {"Vzz_1e21_V_per_m2": 12.5, "asymmetry": 0.44, "isotope": "17O", "quadrupole_coupling_size_MHz": 7.76, "highest_NQR_line_MHz": 2.25}}}, "ground_state": {"method": "r²SCAN+U", "program": "dft", "energy_above_hull_meV_per_atom": 25, "magnetic_order": "antiferromagnetic"}, "notes_on_the_results": {"notes": ["By Löwdin's projections, Cu1's d orbitals hold 9.35 electrons, and dxy + dx²−y² − (dxz + dyz)/2 − dz² is −0.50, with z along the axis of Vzz; Cu2's d orbitals hold 9.34 electrons, and dxy + dx²−y² − (dxz + dyz)/2 − dz² is −0.50, with z along the axis of Vzz. These counts move charge from anions to cations, so they compare only between sites with like neighbours, and to about 0.03 electron. A positive imbalance makes Vzz more positive, but uneven p orbitals, which aren't counted, often outweigh it.", "The gradients are those of the magnetic state, whose order, uneven filling of the orbitals or slight distortion can give a site a gradient or an asymmetry that the structure's symmetry forbids. Where it makes a site's atoms differ, the largest is given. Vzz runs from −3.44 to −3.28 at Cu1, from +11.7 to +12.1 at O4 and from +11.3 to +12.5 at O5. An NQR line leaves out the hyperfine field of that order, which would split it.", "The remaining notes are on the crystal's structure and ground state.", "The electrons with a U may settle in several states, and this is the lowest that a search found in this cell."]}, "run_times": {"this_property": ["r²SCAN+U single point with electric field gradients (32 atoms, 96 k-points, spin-polarised): 81 s on 16 vCPUs (AMD EPYC).", "r²SCAN+U single point (32 atoms, 96 k-points, spin-polarised): 68 s on 16 vCPUs (AMD EPYC).", "Together these used 40 vCPU-minutes."]}}